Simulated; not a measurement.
{"formula": "(C6H8N4)Cl2", "space_group": "C2/m", "property": "spin–orbit splittings at the band edges", "method": {"name": "r²SCAN with spin–orbit coupling", "program": "dft", "known_error": "In our tests on 11 semiconductors with no atom heavier than tellurium, r²SCAN's split-off energies were typically 5% under the measured ones (in Carrier and Wei, arXiv:cond-mat/0403409), while its gaps are usually too narrow, and its spin splittings have had only one test against measurement (Sakano et al., arXiv:1205.3005)."}, "notes": ["The bands, and so the gap, were made self-consistent with spin–orbit coupling, with no atom moved.", "The crystal has an inversion, which with time reversal keeps every level twofold, so no band's spins are split.", "Coordinates of k are in the reciprocal axes of the conventional cell.", "The remaining notes are on the crystal's structure and ground state.", "In a crystal of molecules, the gap in r²SCAN+rVV10 was typically 35 to 45% narrower than by G₀W₀ in our tests."], "structure": {"cell": {"a": 9.283, "b": 10.131, "c": 4.745, "beta": 100.19}, "sites": [["C", "4g", 0, 0.0704, 0], ["C", "8j", 0.048, 0.2776, 0.9065], ["H", "8j", 0.097, 0.3575, 0.8059], ["H", "8j", 0.1481, 0.113, 0.7237], ["N", "8j", 0.0762, 0.1483, 0.8522], ["Cl", "4i", 0.2747, 0, 0.5098]], "relaxed_in": "r²SCAN+rVV10", "starting_structure": "a measured one from the Crystallography Open Database"}, "values": {"r²SCAN_gap_without_the_coupling_eV": 2.91, "r²SCAN_gap_with_the_coupling_eV": 2.91, "valence_top_at": "near k = (0.69, 0, 0.09)", "conduction_bottom_at": "zone-boundary point k = (0, 0, 0.5)", "valence_spin_splitting_meV": 0, "valence_spin_splitting_coefficient_α_eV_Å": 0, "conduction_spin_splitting_meV": 0, "conduction_spin_splitting_coefficient_α_eV_Å": 0}, "ground_state": {"method": "r²SCAN+rVV10", "program": "dft", "energy_above_hull_meV_per_atom": 184, "magnetic_order": "none"}, "notes_on_the_results": {"notes": ["Without the coupling, neither edge is a threefold level that lies clear of the other bands, so no split-off energy is given.", "The remaining notes are on the crystal's structure and ground state.", "Its volume ends 5% smaller than in the measured structure from which it began. The calculation leaves out thermal and zero-point expansion."]}, "run_times": {"this_property": ["r²SCAN single point (20 atoms, 48 k-points): 7 s on 4 vCPUs (AMD EPYC).", "r²SCAN single point (20 atoms, 196 k-points): 8 s on 16 vCPUs (AMD EPYC).", "r²SCAN single point with band energies, 2 runs (20 atoms, 48 k-points): 7 s (bands at 85 k-points) and 7 s (bands at 37 k-points) on 16 vCPUs (AMD EPYC).", "r²SCAN single point with band energies (20 atoms, 48 k-points, bands at 11 k-points): 6 s on 4 vCPUs (AMD EPYC).", "r²SCAN+SOC single point with band energies (20 atoms, 48 k-points, with a search for the band edges over many further k-points): 11 s on 16 vCPUs (AMD EPYC).", "Together these used 9.7 vCPU-minutes."]}}